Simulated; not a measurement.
{"title": "Pt dissolved in C49 TiSi₂", "series": ["Guests in C49 TiSi₂, between the sites", "Guests in C49 TiSi₂, on the Si site", "Guests in C49 TiSi₂, on the Ti site", "Pt in silicides, between the sites", "Pt in silicides, on a metal's site", "Pt in silicides, on a non-metal's site"], "method": "Plane-wave PAW DFT in our DFT code, in a neutral periodic cell of the ideal crystal, of fixed size, at 0 K, with no zero-point energy or spin–orbit coupling. The learned potential PET-OMat-S 1.0 proposed starting structures, and gives none of the values. r²SCAN relaxed them with quicker settings: a 2×2×2 k-mesh, a smearing of 0.2 eV, coarser grids, larger cores for a host's late metals, and plane waves that fade out around 390 eV. r²SCAN's energies are single points at those structures, on a 5×5×5 mesh (interpolated from a coarser one) with that cutoff at 570 eV and a search for lower electronic and magnetic states, and are extrapolated from a smearing of 0.1 eV to none. PBEsol, RPBE and optB86b-vdW gave single points on the coarse mesh, with spin only where r²SCAN has moments and with those structures stretched to each one's own lattice, and take r²SCAN's correction for the mesh.", "definitions": "A solution energy is that of putting one guest atom in the crystal, and is positive where that costs energy. The guest comes from face-centred cubic Pt. A removed host atom goes to a reservoir at either of two limits. Each is where the host meets that pure element (hexagonal close-packed Ti; diamond-cubic Si) or, if that comes first, where the other element's vacancies cost nothing. Each method has its own limits, which are named as in r²SCAN. These are outer bounds, which ignore antisites, the host's other compounds and any that the guest would form. A relaxation volume is by how much the defect would swell the crystal at a fixed shape (which the bulk modulus also assumes), from the cell's pressure. The strain energy is roughly what that swelling would take off the solution energy, and hasn't been taken off. A route's highest saddle includes the making of any vacancy, and so is its activation energy in equilibrium, along its easiest direction. Routes and sites that aren't listed aren't compared, and may be lower.", "known_errors": "These solution energies haven't been checked against measurements. Interstitials' barriers in compounds haven't been checked against measurements. In compounds, activation energies were on average 51% off the measured ones, and 9 of 10 were too high. That misses our mark for the values. In tests, a final mesh 1.6 times as dense moved 9 solution energies by 0.03 eV on average (0.9% of their size, and 0.06 eV at most). Cells of twice the size moved 15 solution energies by 0.05 eV on average (1.4% of their size, and 0.19 eV at most). VASP in our DFT code's place moved 9 solution energies by 0.01 eV on average (0.3% of their size, and 0.03 eV at most).", "doubts": ["Some of these results are doubtful; see the notes after them."], "host": {"name": "C49 TiSi₂", "structure": "ZrSi₂ type (C49)", "space_group": "Cmcm (63)", "r²SCAN lattice constants, Å": [3.527, 13.514, 3.565], "r²SCAN bulk modulus, GPa": 139, "supercell": "120 sites, at least 13.2 Å from their images", "formation energy, eV per atom": {"r²SCAN": -0.55, "PBEsol": -0.67, "RPBE": -0.52, "optB86b-vdW": -0.57}, "r²SCAN mean Bader charges, e": {"Ti": 1.25, "Si": -0.62}, "r²SCAN chemical potentials, in eV from the pure elements'": {"Ti-rich (where Si vacancies cost nothing)": {"Ti": -0.25, "Si": -0.7}, "Si-rich": {"Ti": -1.66, "Si": 0.0}}}, "sites": {"on the Ti site": {"solution energy, eV": {"against pure Ti": {"r²SCAN": 2.74, "PBEsol": 2.74, "RPBE": 2.4, "optB86b-vdW": 2.62}, "Ti-rich (where Si vacancies cost nothing)": {"r²SCAN": 2.49, "PBEsol": 2.74, "RPBE": 2.2, "optB86b-vdW": 2.62}, "Si-rich": {"r²SCAN": 1.08, "PBEsol": 0.72, "RPBE": 0.83, "optB86b-vdW": 0.92}}, "agreement": "r²SCAN, PBEsol, RPBE and optB86b-vdW put its value against pure Ti from 2.40 to 2.74 eV, a spread of 12% of r²SCAN's value.", "in r²SCAN": {"guest's nearest atoms' distances, Å": {"Si": [2.3, 2.36, 2.4, 2.53, 2.58, 2.72, 2.87]}, "guest's Bader charge, e": -1.62, "guest's Bader volume, Å³": 20.8, "guest's moment, μB": 0.0, "relaxation volume, Å³": 7.9, "those distances in the perfect crystal, Å": {"Si": [2.58, 2.58, 2.58, 2.58, 2.66, 2.66, 2.66, 2.66, 2.81, 2.81], "Ti": [3.31, 3.31]}, "guest's distance from the site, Å": 0.75, "largest move of a host atom, Å": 0.32, "strain energy of the fixed cell, eV": 0.02, "atoms around the guest (x y z from it, Å)": "Si -0.23 -1.77 1.46; Si 1.60 1.14 1.30; Si 1.64 -1.68 -0.51; Si -1.97 1.04 1.20; Si -2.01 -1.53 -0.52; Si -0.24 -1.43 -2.30; Si 1.40 1.03 -2.28; Ti -0.22 0.44 3.06; Si 1.50 2.65 -0.57; Si -1.93 1.03 -2.31; Si -1.99 2.62 -0.58; Ti 3.28 0.45 -0.54"}}, "on the Si site": {"solution energy, eV": {"against pure Si": {"r²SCAN": -1.01, "PBEsol": -0.76, "RPBE": -0.98, "optB86b-vdW": -0.88}, "Ti-rich (where Si vacancies cost nothing)": {"r²SCAN": -1.71, "PBEsol": -1.77, "RPBE": -1.67, "optB86b-vdW": -1.73}, "Si-rich": {"r²SCAN": -1.01, "PBEsol": -0.76, "RPBE": -0.98, "optB86b-vdW": -0.88}}, "agreement": "r²SCAN, PBEsol, RPBE and optB86b-vdW put its value against pure Si from -1.01 to -0.76 eV, a spread of 25% of r²SCAN's value.", "in r²SCAN": {"guest's nearest atoms' distances, Å": {"Si": [2.47, 2.47, 2.47, 2.47, 2.94, 2.94, 3.11, 3.11], "Ti": [2.74, 2.74, 2.79, 2.79]}, "guest's Bader charge, e": -1.51, "guest's Bader volume, Å³": 20.0, "guest's moment, μB": 0.0, "relaxation volume, Å³": 2.9, "those distances in the perfect crystal, Å": {"Si": [2.51, 2.51, 2.51, 2.51, 3.13, 3.13, 3.15, 3.15], "Ti": [2.66, 2.66, 2.66, 2.66]}, "guest's distance from the site, Å": 0.06, "largest move of a host atom, Å": 0.14, "strain energy of the fixed cell, eV": 0.0, "atoms around the guest (x y z from it, Å)": "Si -1.73 0.07 -1.76; Si 1.73 0.07 -1.76; Si 1.73 0.07 1.76; Si -1.73 0.07 1.76; Ti 0.00 -1.98 -1.89; Ti 0.00 -1.98 1.89; Ti 1.83 2.10 0.00; Ti -1.83 2.10 0.00; Si -1.70 -2.40 0.00; Si 1.70 -2.40 0.00; Si 0.00 2.56 -1.77; Si 0.00 2.56 1.77", "each Wyckoff site's energy over the lowest, with the quicker settings, eV": [["4c", 0.71], ["4c", 0.0]]}}, "added, as an interstitial": {"solution energy, eV": {"r²SCAN": 1.15, "PBEsol": 1.43, "RPBE": 1.11, "optB86b-vdW": 1.32}, "agreement": "r²SCAN, PBEsol, RPBE and optB86b-vdW put it from 1.11 to 1.43 eV, a spread of 28% of r²SCAN's value.", "in r²SCAN": {"form": "The guest lies off the sites, 1.88 Å from the nearest.", "guest's nearest atoms' distances, Å": {"Si": [2.25, 2.27, 2.27, 2.28, 2.28], "Ti": [2.79, 2.88, 2.88, 2.88, 2.88]}, "guest's Bader charge, e": -3.29, "guest's Bader volume, Å³": 23.7, "guest's moment, μB": 0.0, "relaxation volume, Å³": 27.5, "atoms around the guest (x y z from it, Å)": "Si 0.00 2.25 0.00; Si 2.14 -0.74 0.00; Si -2.14 -0.74 0.00; Si 0.00 -0.77 -2.15; Si 0.00 -0.77 2.15; Ti 0.00 -2.79 0.00; Ti 1.79 1.29 -1.84; Ti -1.79 1.29 -1.84; Ti 1.79 1.29 1.84; Ti -1.79 1.29 1.84", "strain energy of the fixed cell, eV": 0.19}}}, "compared": {"Ti-rich (where Si vacancies cost nothing)": {"lowest of these sites": {"r²SCAN": "Si site", "PBEsol": "Si site", "RPBE": "Si site", "optB86b-vdW": "Si site"}, "each route's highest saddle over the guest on its lowest site, eV": {"as an interstitial": {"r²SCAN": 5.58, "PBEsol": 5.79, "RPBE": 5.25, "optB86b-vdW": 5.61}, "by Ti vacancies": {"r²SCAN": 10.66, "PBEsol": 11.08, "RPBE": 9.69, "optB86b-vdW": 10.66}, "by Si vacancies": {"r²SCAN": 1.59, "PBEsol": 1.65, "RPBE": 1.46, "optB86b-vdW": 1.44}}, "lowest of these routes": {"r²SCAN": "by Si vacancies", "PBEsol": "by Si vacancies", "RPBE": "by Si vacancies", "optB86b-vdW": "by Si vacancies"}}, "Si-rich": {"lowest of these sites": {"r²SCAN": "Si site", "PBEsol": "Si site", "RPBE": "Si site", "optB86b-vdW": "Si site"}, "each route's highest saddle over the guest on its lowest site, eV": {"as an interstitial": {"r²SCAN": 4.88, "PBEsol": 4.78, "RPBE": 4.56, "optB86b-vdW": 4.76}, "by Ti vacancies": {"r²SCAN": 7.14, "PBEsol": 6.04, "RPBE": 6.24, "optB86b-vdW": 6.42}, "by Si vacancies": {"r²SCAN": 2.3, "PBEsol": 2.66, "RPBE": 2.15, "optB86b-vdW": 2.29}}, "lowest of these routes": {"r²SCAN": "by Si vacancies", "PBEsol": "by Si vacancies", "RPBE": "by Si vacancies", "optB86b-vdW": "by Si vacancies"}}}, "notes_on_the_results": {"doubts": ["The route by Ti vacancies has doubts, which its own record lists."]}, "run_times": ["r²SCAN relaxation of the perfect supercell, in our DFT code (120 atoms): 64 s on 16 vCPUs (AMD EPYC).", "r²SCAN single points at the full cutoff, on the fine mesh with a search for lower electronic states, and on the coarse mesh, in our DFT code, 10 runs (120 to 121 atoms): 33 to 57 s each on one H100.", "single points in PBEsol, RPBE, optB86b-vdW, in our DFT code, 4 runs (120 to 121 atoms): 11 to 38 s each on one H100.", "relaxations of a reference crystal or molecule in each functional, in our DFT code, 8 runs (1 to 8 atoms): 11 to 103 s each on 8 vCPUs (AMD EPYC, AMD EPYC 9755).", "a search for single sites' forms with the learned potential PET-OMat-S 1.0, which only proposes structures, 2 runs (120 atoms): 68 to 89 s each on 4 vCPUs (AMD EPYC, Intel Xeon).", "r²SCAN relaxations of one site, in our DFT code, 2 runs (120 atoms): 70 to 125 s each on 8 vCPUs (AMD EPYC 9755).", "a search for forms and paths with the learned potential PET-OMat-S 1.0, which only proposes structures (121 atoms): 1,187 s on 8 vCPUs (AMD EPYC).", "a stretch of the search for the lowest path, which is many r²SCAN relaxations and elastic bands, in our DFT code (121 atoms): 321 s on one H100."]}